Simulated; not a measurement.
{"formula": "NaYTe4O10", "space_group": "P4_2/nbc", "property": "the band gap in the modified Becke–Johnson potential, a semilocal stand-in for a hybrid", "method": {"name": "the mBJ potential, starting from the crystal as relaxed in r²SCAN", "program": "VASP 6.6.1", "run_in": "mBJ", "in_general": "Tran and Blaha's potential (2009) is made for gaps. It is self-consistent on the ground state's structure and magnetic order, without spin–orbit coupling. In our tests against measured gaps, it erred by 0.2 eV without bias for 29 common s–p semiconductors, where r²SCAN was 0.55 too low. mBJ averaged 0.7 too low for wide-gap insulators, 0.4 for empty d shells and 1.3 for copper(I). Open d shells can be far off. VASP gives the potential and its levels, and our own scripts find the band edges.", "caveats": ["The authors of mBJ fitted its two parameters to the measured band gaps of 23 solids, and this crystal may have been among them."]}, "structure": {"origin_choice": 2, "cell": {"a": 8.987, "c": 13.429}, "sites": [["Na", "4c", 0.25, 0.25, 0.25], ["Y", "4a", 0.25, 0.25, 0], ["Te", "16k", 0.0343, 0.5574, 0.1208], ["O", "8j", 0.5473, 0.5473, 0.25], ["O", "16k", 0.0299, 0.1245, 0.9477], ["O", "16k", 0.0936, 0.1695, 0.3716]], "relaxed_in": "r²SCAN", "starting_structure": "a measured one from the Crystallography Open Database"}, "values": {"band_gap_in_mBJ_in_eV": 4.24, "excess_of_the_least_direct_gap_over_the_band_gap_in_mBJ_in_eV": 0}, "notes_on_the_results": {"notes": ["Band gap in mBJ, by VASP, on the structure that r²SCAN gave: 4.24 eV, direct, at Γ.", "The potential's strength c, which follows from the cell's mean of |∇ρ|/ρ, is 1.41. Becke and Johnson's own potential has c = 1.", "Band gap in r²SCAN itself, by our DFT code in the ground state: 3.74 eV, direct, at Γ."]}, "run_times": {"this_calculation": ["VASP, mBJ ground state and band-edge search (64 atoms, 8 k-points): 56 min on 16 vCPUs (AMD EPYC)."]}}